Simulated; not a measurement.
{"material": "HfO2 with Sn on 25% of the cation sites, stress-free", "series": ["HfO2 with 8 X on cation sites, in a cell of 32 formula units, stress-free: the element X changes", "Fluorite oxides with 8 Sn on cation sites, in a cell of 32 formula units, stress-free: the host changes", "HfO2 with n Sn on cation sites, in a cell of 32 formula units, stress-free: the number n changes"], "method": "Plane-wave PAW DFT in our DFT code, with static nuclei, in a neutral periodic cell of 32 formula units, Hf24Sn8O64. Structures were searched with the learned potential PET-MAD, which also proposed the steps, and relaxed on r²SCAN+rVV10's forces at the k-point (¼, ¼, ¼). Values in r²SCAN, PBEsol and LDA are each relaxed again in that functional, on its own lattice, and HSE06's are single points on the r²SCAN+rVV10 structures. Energies, gaps and charges are taken on four k-points that include Γ, after a search for lower electronic states, which also tries spin in the main method, and in the others if the gap is narrow. A gap is between the last filled and the first empty level there, a defect's included. The smooth cutoff is centred at 570 eV, or 510 eV in HSE06. The cell's edges are free and its angles held. The polar phase's long axis is a, its polar and spacer layers alternate along b, and its polar axis is c. Space groups are those of the pure oxides. The starting state was tested for a plateau by relaxing its atoms further, towards 0.001 eV/Å, and then its cell if they moved, and any fall of over 0.5 meV per formula unit was kept. The reversed states and any minimum on a route weren't tested so. The cations are in one fixed quasi-random arrangement. Coordinations are Hoppe's effective ones, with their weighted bond lengths. The dopants' and vacancies' sites aren't searched again in the reversed state, so it can differ in energy. Uniform reversal is a climbing elastic band on which the rows of anions along c are held in step, as is the ions' net shift along a and b. The atoms are otherwise free. A barrier is its top over the starting state. That top wasn't tested for a second unstable direction, so a lower way may lie beside it. The polarisation is half the charge that a reversal moves along c, by Berry phases. Those phases, and the images' and the reversed state's energies, are at (¼, ¼, ¼). The steepest slope is the field along c at which the band's own path would run downhill throughout. Nothing is relaxed in a field, so it only estimates the intrinsic coercive field. Real films switch by nuclei and moving walls, at lower fields.", "known_errors": ["The checks against measurements give mean differences, for r²SCAN+rVV10 unless another method is named. Our marks were set beforehand. A value's is in brackets, and changes between compositions or stresses have to be within 50% of their size, with 80% going the right way.", "The polarisation by the tetragonal route, against spontaneous ones inferred from Y-doped HfO2 films: 12% off on 3 values (mark 20%). This met our marks.", "That polarisation, against √3 times the remanent one of (111) HfO2 films with Ce, Y or Zr: 2.1 times as large on 5 values (mark 20%); the changes are 46% off; 2 of 2 go the right way. This missed our marks. A remanent value counts only the part of a film that is polar and switches.", "The steepest slope of a uniform reversal's energy against its polarisation, on the route where it's least, against the coercive fields along c of (111) HfO2 films with Ce, Y or Zr: 7.7 times as large on 5 values (mark 50%). This missed our marks. Films switch by nuclei and moving walls.", "Barriers have no measured values. Other dopants weren't checked, nor the effects of vacancies or strain.", "VASP's r²SCAN+rVV10 differs by 4% on 22 barriers (of 74 meV per formula unit on average).", "In undoped crystals, on 24 barriers (of 106 meV per formula unit on average), the differences from the RPA are 5% for r²SCAN+rVV10, 7% for r²SCAN, 5% for PBEsol, 9% for LDA and 12% for HSE06.", "The free path is searched twice, the second time harder, and the lower sound one is kept. ", "Our DFT code warns that the Berry phases' mesh is coarse, but 2×2×4 k-points changed 15 polarisations by 0.3% at most.", "Another quasi-random arrangement of the dopants changed 48 uniform barriers by 11% on average, and 37 meV per formula unit at most."], "doubts": ["Some of these results are doubtful; see the notes after them."], "starting_state": {"r²SCAN+rVV10": {"a_b_c_A": [5.266, 5.005, 5.058], "volume_per_cation_site_A3": 33.33, "by_element": {"Sn": {"coordination": 6.3, "bond_A": 2.106, "bader_charge_e": 2.6}, "Hf": {"coordination": 6.7, "bond_A": 2.128, "bader_charge_e": 2.73}, "O": {"coordination": 3.3, "bond_A": 2.122, "bader_charge_e": -1.35}}, "mean_anion_shifts_from_fluorite_A": {"tetragonal_along_a": 0.373, "polar_along_c": 0.249, "antipolar_along_c": 0.287}}, "gap_eV": {"r²SCAN+rVV10": 3.9, "HSE06": 4.96}}, "uniform_reversal": {"by the tetragonal structure": {"motion": "The threefold oxygens go back through their fluorite sites, and the same layers end polar.", "barrier_meV_per_formula_unit": {"r²SCAN+rVV10": 64.8, "PBEsol": 58.2, "LDA": 63.0, "HSE06": 51.7}, "polarisation_uC_per_cm2": {"r²SCAN+rVV10": 44.7, "PBEsol": 45.1, "LDA": 50.4}, "steepest_slope_as_a_field_there_and_back_MV_per_cm": {"r²SCAN+rVV10": [23.0, 13.2], "PBEsol": [21.5, 12.2], "LDA": [18.6, 12.6]}, "reversed_state's_energy_meV_per_formula_unit": {"r²SCAN+rVV10": -0.7, "PBEsol": -0.3, "LDA": 0.1}, "r²SCAN+rVV10": {"tetragonal_minimum": "a distorted one, in which only 54% of the Hf and Zr that could have eight bonds keep them", "anions'_mean_travel_against_the_cations_A": 0.492, "effective_charge_of_an_anion_over_that_travel_e": -1.89, "images": {"charge_switched_uC_per_cm2": [0.0, 9.0, 15.3, 20.7, 26.4, 36.6, 46.0, 52.3, 53.9, 64.0, 72.3, 80.5, 89.4], "energy_meV_per_formula_unit": [0.0, 8.6, 33.2, 57.0, 64.9, 55.2, 43.0, 45.9, 47.2, 42.1, 22.1, 4.8, -0.7], "largest_force_left_eV_per_A": 0.06}}, "top": {"r²SCAN+rVV10": {"a_b_c_A": [5.281, 5.058, 5.053], "volume_per_cation_site_A3": 33.74, "by_element": {"Sn": {"coordination": 5.5, "bond_A": 2.062, "bader_charge_e": 2.59}, "Hf": {"coordination": 6.1, "bond_A": 2.115, "bader_charge_e": 2.74}, "O": {"coordination": 3.0, "bond_A": 2.103, "bader_charge_e": -1.35}}, "mean_anion_shifts_from_fluorite_A": {"tetragonal_along_a": 0.354, "polar_along_c": 0.098, "antipolar_along_c": 0.111}}, "gap_eV": {"r²SCAN+rVV10": 4.01, "HSE06": 5.07}}}, "with the layers changing roles": {"motion": "The spacer layers turn polar as the polar ones turn into spacers. Halfway is the Pbcn structure, or the tetragonal one where the antipolar shift vanishes.", "barrier_meV_per_formula_unit": {"r²SCAN+rVV10": 12.0, "PBEsol": 15.1, "LDA": 44.9}, "HSE06_along_the_band": {"about": "The r²SCAN+rVV10 top is image 3, where the start is 0. HSE06 was run on each inner image whose r²SCAN+rVV10 energy over the start is positive and exceeds 80% of HSE06's at that top, and its highest counts as its top. Its own path wasn't relaxed.", "energy_by_image_meV_per_formula_unit": {"1": -7.5, "2": -12.0, "3": -18.6, "4": -43.2, "9": -42.1, "10": -27.3, "11": -20.8}}, "polarisation_uC_per_cm2": {"r²SCAN+rVV10": 41.6, "PBEsol": 42.9, "LDA": 49.8}, "steepest_slope_as_a_field_there_and_back_MV_per_cm": {"r²SCAN+rVV10": [12.8, 14.8], "PBEsol": [12.8, 13.9], "LDA": [9.2, 9.3]}, "reversed_state's_energy_meV_per_formula_unit": {"r²SCAN+rVV10": -2.9, "PBEsol": -1.3, "LDA": 1.0}, "antipolar_shift_near_halfway_A": {"r²SCAN+rVV10": 0.39, "PBEsol": 0.38, "LDA": 0.38}, "r²SCAN+rVV10": {"note": "A structure on the way lies below both polar states, so they're only metastable against it.", "anions'_mean_travel_against_the_cations_A": 0.462, "effective_charge_of_an_anion_over_that_travel_e": -1.88, "images": {"charge_switched_uC_per_cm2": [0.0, 8.2, 16.1, 22.4, 32.8, 39.5, 43.2, 47.7, 52.4, 58.5, 65.9, 74.5, 83.3], "energy_meV_per_formula_unit": [0.0, 3.6, 9.6, 11.9, 3.2, -13.6, -23.9, -21.2, -9.3, 3.2, 6.7, 1.5, -2.9], "largest_force_left_eV_per_A": 0.03}}, "top": {"r²SCAN+rVV10": {"a_b_c_A": [5.438, 4.985, 5.101], "volume_per_cation_site_A3": 34.57, "by_element": {"Sn": {"coordination": 5.9, "bond_A": 2.07, "bader_charge_e": 2.6}, "Hf": {"coordination": 5.9, "bond_A": 2.096, "bader_charge_e": 2.74}, "O": {"coordination": 3.0, "bond_A": 2.091, "bader_charge_e": -1.35}}, "mean_anion_shifts_from_fluorite_A": {"tetragonal_along_a": 0.454, "polar_along_c": 0.134, "antipolar_along_c": 0.304}}, "gap_eV": {"r²SCAN+rVV10": 4.2, "HSE06": 5.28}}}, "across the cation planes": {"motion": "The threefold oxygens go on through a plane of cations, by the Pbcm structure. That moves charge the opposite way to the other two routes.", "barrier_meV_per_formula_unit": {"r²SCAN+rVV10": 167.8, "PBEsol": 167.6, "LDA": 161.4, "HSE06": 201.4}, "polarisation_uC_per_cm2": {"r²SCAN+rVV10": 76.0, "PBEsol": 75.7, "LDA": 73.2}, "steepest_slope_as_a_field_there_and_back_MV_per_cm": {"r²SCAN+rVV10": [16.5, 16.5], "PBEsol": [16.6, 16.6], "LDA": [17.5, 17.4]}, "reversed_state's_energy_meV_per_formula_unit": {"r²SCAN+rVV10": 1.0, "PBEsol": 1.2, "LDA": 1.1}, "r²SCAN+rVV10": {"anions'_mean_travel_against_the_cations_A": 0.764, "effective_charge_of_an_anion_over_that_travel_e": -2.07, "images": {"charge_switched_uC_per_cm2": [0.0, 8.5, 18.7, 34.5, 54.4, 76.5, 98.4, 118.2, 133.8, 143.7, 152.1], "energy_meV_per_formula_unit": [0.0, 6.7, 33.5, 87.6, 143.3, 167.6, 143.0, 86.8, 33.8, 7.9, 1.0], "largest_force_left_eV_per_A": 0.04}}, "top": {"r²SCAN+rVV10": {"a_b_c_A": [5.244, 4.967, 4.969], "volume_per_cation_site_A3": 32.36, "by_element": {"Sn": {"coordination": 5.9, "bond_A": 2.086, "bader_charge_e": 2.59}, "Hf": {"coordination": 6.3, "bond_A": 2.122, "bader_charge_e": 2.72}, "O": {"coordination": 3.1, "bond_A": 2.1, "bader_charge_e": -1.34}}, "mean_anion_shifts_from_fluorite_A": {"tetragonal_along_a": 0.367, "polar_along_c": 0.622, "antipolar_along_c": 0.622}}, "gap_eV": {"r²SCAN+rVV10": 3.65, "HSE06": 4.64}}}}, "easiest_uniform_route": {"r²SCAN+rVV10": "with the layers changing roles", "PBEsol": "with the layers changing roles", "LDA": "with the layers changing roles"}, "lowest_free_path_found": {"no_result": "The potential's path had no summit for DFT to refine."}, "changes": {"from": "HfO2, stress-free", "the barrier to uniform reversal by the tetragonal structure, in meV per formula unit": {"r²SCAN+rVV10": -20.8, "PBEsol": -21.6, "LDA": -15.9, "HSE06": -28.5, "methods_agree_on_the_sign": "yes among these, but the polar phase isn't kept in r²SCAN"}, "the barrier to uniform reversal with the layers changing roles, in meV per formula unit": {"r²SCAN+rVV10": -80.8, "methods_agree_on_the_sign": "yes among these, but the polar phase isn't kept in r²SCAN"}, "the barrier to uniform reversal across the cation planes, in meV per formula unit": {"r²SCAN+rVV10": 0.1, "PBEsol": -2.9, "LDA": -4.8, "HSE06": 1.3, "methods_agree_on_the_sign": "too close to tell among these, but the polar phase isn't kept in r²SCAN"}, "the polarisation that reverses by the tetragonal structure, in μC/cm²": {"r²SCAN+rVV10": -9.2, "PBEsol": -9.3, "LDA": -6.5, "methods_agree_on_the_sign": "yes among these, but the polar phase isn't kept in r²SCAN"}, "the polarisation that reverses across the cation planes, in μC/cm²": {"r²SCAN+rVV10": 7.8, "PBEsol": 8.0, "LDA": 5.8, "methods_agree_on_the_sign": "yes among these, but the polar phase isn't kept in r²SCAN"}}, "r²SCAN+rVV10_structure_at_the_top_with_the_layers_changing_roles": {"cell_A": [[10.877, 0.0, 0.0], [0.0, 9.97, 0.0], [0.0, 0.0, 10.201]], "fractional_positions": {"Sn": "0.0315 0.0024 0.0122; 0.2205 0.5034 0.2622; 0.4761 0.2556 0.2662; 0.5331 0.5020 0.5153; 0.4697 0.7476 0.7568; 0.7229 0.5027 0.2601; 0.7232 0.5026 0.7626; 0.7821 0.7474 0.0103", "Hf": "0.0170 0.0110 0.5016; 0.9813 0.2469 0.2578; 0.9751 0.2438 0.7565; 0.0244 0.5062 0.0015; 0.0163 0.5033 0.5098; 0.9820 0.7448 0.2575; 0.9822 0.7508 0.7539; 0.2355 0.0072 0.2585; 0.2274 0.0075 0.7521; 0.2750 0.2504 0.0085; 0.2675 0.2445 0.5088; 0.2295 0.5038 0.7531; 0.2725 0.7448 0.0051; 0.2666 0.7433 0.5011; 0.5223 0.0010 0.0148; 0.5190 0.0053 0.5034; 0.4763 0.2363 0.7563; 0.5192 0.5066 0.0019; 0.4783 0.7448 0.2571; 0.7324 0.0053 0.2565; 0.7246 0.0010 0.7606; 0.7737 0.2479 0.0096; 0.7689 0.2406 0.5080; 0.7736 0.7473 0.5059", "O": "0.1586 0.1311 0.1181; 0.1053 0.1384 0.3694; 0.1434 0.1392 0.6208; 0.0889 0.1263 0.8667; 0.0735 0.3992 0.1730; 0.1766 0.3993 0.4286; 0.0691 0.4014 0.6771; 0.1804 0.3997 0.9229; 0.1592 0.6298 0.1184; 0.0973 0.6330 0.3716; 0.1545 0.6306 0.6169; 0.1000 0.6355 0.8669; 0.0763 0.8988 0.1787; 0.1780 0.9032 0.4237; 0.0705 0.9029 0.6679; 0.1781 0.8979 0.9212; 0.4106 0.1294 0.1208; 0.3552 0.1205 0.3711; 0.3919 0.1071 0.6212; 0.3390 0.1215 0.8690; 0.3241 0.3592 0.1795; 0.4283 0.3560 0.4353; 0.3193 0.3460 0.6767; 0.4304 0.3488 0.9248; 0.4125 0.6291 0.1098; 0.3394 0.6244 0.3557; 0.4068 0.6173 0.6112; 0.3482 0.6154 0.8669; 0.3261 0.8593 0.1676; 0.4244 0.8518 0.4235; 0.3153 0.8450 0.6752; 0.4271 0.8543 0.9226; 0.6631 0.1233 0.1127; 0.6019 0.1392 0.3671; 0.6441 0.1313 0.6216; 0.5878 0.1212 0.8689; 0.5743 0.3974 0.1723; 0.6783 0.3956 0.4253; 0.5709 0.3929 0.6803; 0.6788 0.3989 0.9275; 0.6612 0.6291 0.1133; 0.5956 0.6307 0.3690; 0.6668 0.6192 0.6114; 0.5901 0.6283 0.8568; 0.5741 0.8993 0.1819; 0.6777 0.9032 0.4270; 0.5692 0.8922 0.6701; 0.6779 0.8922 0.9283; 0.9096 0.1189 0.1154; 0.8552 0.1127 0.3712; 0.8962 0.1170 0.6190; 0.8341 0.1297 0.8612; 0.8247 0.3531 0.1807; 0.9284 0.3457 0.4280; 0.8214 0.3572 0.6720; 0.9307 0.3515 0.9264; 0.9139 0.6269 0.1106; 0.8475 0.6136 0.3642; 0.9119 0.6311 0.6122; 0.8466 0.6199 0.8639; 0.8239 0.8509 0.1789; 0.9286 0.8509 0.4231; 0.8205 0.8522 0.6744; 0.9280 0.8593 0.9231"}}, "notes_on_the_results": {"doubts": ["In r²SCAN, the polar phase relaxed to a structure nearer to the Pbcn phase. It ended 0.04 Å rms from the pure Pbcn phase, with 0 atoms over 0.7 Å from its sites, and -1% of the way to the monoclinic phase.", "In r²SCAN+rVV10 the band with the layers changing roles passes through a structure 21 meV per formula unit below both polar states. The barrier that is given counts from the start, and the climb out of that structure is larger.", "On the route with the layers changing roles none of HSE06's inner points lies above the start, so it's given no barrier."]}, "run_times": ["tighter r²SCAN+rVV10 relaxations of the phases in our DFT code, 14 runs (96 atoms): 49 to 155 s each on 8 vCPUs (AMD EPYC, Intel Xeon).", "one route's r²SCAN+rVV10 relaxations and elastic bands in our DFT code, with starts and steps from PET-MAD, 4 runs (96 atoms): 677 to 3,456 s each on 8 vCPUs (AMD EPYC).", "a search for paths with PET-MAD, and its r²SCAN+rVV10 saddles in our DFT code, 2 runs: 608 to 1,080 s each on 16 vCPUs (AMD EPYC).", "r²SCAN+rVV10 single points in our DFT code, with a search for lower electronic states and Bader charges (96 atoms): 1,088 s on 16 vCPUs (AMD EPYC).", "the phases, bands and saddle relaxed again in r²SCAN, in our DFT code, with steps from PET-MAD (96 atoms): 526 s on 8 vCPUs (AMD EPYC).", "tighter r²SCAN relaxations of the phases in our DFT code (96 atoms): 210 s on 8 vCPUs (AMD EPYC).", "r²SCAN single points in our DFT code, with a search for lower electronic states (96 atoms): 204 s on 16 vCPUs (AMD EPYC).", "the phases, bands and saddle relaxed again in PBEsol, in our DFT code, with steps from PET-MAD (96 atoms): 1,741 s on 8 vCPUs (AMD EPYC).", "tighter PBEsol relaxations of the phases in our DFT code (96 atoms): 223 s on 8 vCPUs (AMD EPYC).", "PBEsol single points in our DFT code, with a search for lower electronic states (96 atoms): 147 s on 16 vCPUs (AMD EPYC).", "the phases, bands and saddle relaxed again in LDA, in our DFT code, with steps from PET-MAD (96 atoms): 2,328 s on 8 vCPUs (AMD EPYC).", "tighter LDA relaxations of the phases in our DFT code (96 atoms): 281 s on 8 vCPUs (Intel Xeon).", "LDA single points in our DFT code, with a search for lower electronic states (96 atoms): 110 s on 16 vCPUs (AMD EPYC).", "HSE06 single points in our DFT code, with a search for lower electronic states (96 atoms): 76 s on one H200.", "r²SCAN+rVV10 single points in our DFT code, with a search for lower electronic states and Berry phases (96 atoms): 1,591 s on 16 vCPUs (AMD EPYC).", "PBEsol single points in our DFT code, with a search for lower electronic states and Berry phases (96 atoms): 398 s on 16 vCPUs (AMD EPYC).", "LDA single points in our DFT code, with a search for lower electronic states and Berry phases (96 atoms): 406 s on 16 vCPUs (AMD EPYC).", "r²SCAN+rVV10 single points in our DFT code, with a search for lower electronic states, 2 runs (96 atoms): 142 to 187 s each on 16 vCPUs (AMD EPYC).", "HSE06 single points in our DFT code, with a search for lower electronic states (96 atoms): 69 s on one H100."]}